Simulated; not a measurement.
{"material": "amorphous SiO₂/largely crystalline HfO₂ with an oxide layer of 75% Tb and 25% Ca", "family": "dipole layers between amorphous silica and largely crystalline hafnia", "design": {"dopant": "Tb", "codopant": "Ca", "share": 25}, "added_cations_1e14_per_cm2": {"Ca": 1.81, "Tb": 5.44}, "method": "Learned potentials made this structure. NEP89 quenched the two films, and PET-MAD relaxed them, and then, with every mass set to 25 u, melted the middle of the stack at 5000 K, held it at 3200 K for 4.5 ps, cooled it to 1400 K in 9 ps and then to 100 K, and relaxed it. r²SCAN in our DFT code at 500 eV (PAW, Γ point, dipole correction) then relaxed it for up to 12 steps, towards 0.12 eV/Å. Atoms tagged 0 stayed where the potentials put them, and those tagged 2 moved as one body. The undoped stacks' and crystalline oxides' values were calculated beforehand in our DFT code, with the same PAW files. A threshold shift is the vacuum step of a blank, which is the same stack with a layer of HfO₂, less this stack's. The learned potential is poor for open 4f shells, so it melted Y in place of Tb, and only the DFT relaxation tells the two apart. There Tb is trivalent, with its 4f electrons held in the core, so their levels are left out of the gap.", "check_against_measurements": "This method missed its check: for six elements, differences between mean shifts were 0.32 V off, where 0.25 was allowed and predicting no change gives 0.44. That supports a large change's direction, and not its size. The other quantities are unchecked. No measured shift was compared for Ca. No measured shift was compared for Tb.", "limits": "There is no silicon channel, gate metal or fixed charge, and the layer was put at the interface by hand. The potentials have no explicit long-range electrostatics. PET-MAD's energies favour large dipoles more than r²SCAN's do, so it probably exaggerates differences between layers. The slab's free faces can set its gap. The melt's height is fixed by an assumed volume for each oxide, which the added thickness mostly repeats.", "note": "This is one small glass. Its step scatters from glass to glass by 0.6 to 1.2 V, depending on the layer, so only the mean of many is a prediction. A state's shares are as our DFT code divides it among the atoms, and another division would give other shares.", "caution": "Some of these results are doubtful; see the notes after them.", "zero_of_the_shifts": "The blank only adds HfO₂ to HfO₂, which should shift nothing, yet its vacuum step lies 0.26 ± 0.05 V from that of the stack with no layer, for an unknown cause. So the zero of these shifts is unsure by about that much, and those from the blank were mostly more negative than the measured ones.", "threshold_shift_of_all_cells_V": {"mean": -0.544, "standard_error": 0.074, "cells": 127, "mean_from_the_stack_with_no_layer": -0.282}, "r2SCAN": {"vacuum_step_hafnia_less_silica_eV": -0.207, "slab_gap_eV": 3.992, "highest_filled_state_shares": {"O": 0.94, "Si": 0.0, "Hf": 0.05, "Tb": 0.0, "Ca": 0.0}, "lowest_empty_state_shares": {"O": 0.65, "Si": 0.08, "Hf": 0.05, "Tb": 0.11, "Ca": 0.1}, "threshold_shift_V": -1.634, "largest_force_left_eV_per_angstrom": 0.59, "dopants": {"Ca": {"effective_coordination_number": 4.4, "oxygen_bond_angstrom": 2.344, "share_of_its_oxygens_on_Si": 0.4, "share_of_its_oxygens_on_Hf": 0.8}, "Tb": {"effective_coordination_number": 5.01, "oxygen_bond_angstrom": 2.251, "share_of_its_oxygens_on_Si": 0.48, "share_of_its_oxygens_on_Hf": 0.56}}, "Si_O_Si_bridges": 40, "oxygens_on_one_Si": 16, "O_O_bonds": 0}, "structure_from_the_learned_potentials": {"cell_angstrom": [10.5, 10.5, 29.0], "elements": "O Si O Si O O Si Si O Si O Si O O O O Si O O O O Si Si O O O Si O O O O O Si O O O O Si O O O O Si O O Si Si Si O O O Si O O Si O O O O O O Si Si O O O O O Si Si Si Si O Hf O O Hf O O O Hf Hf O O O Hf O Hf O Hf O O Hf O O O O Hf O O O O O Hf Hf O O Hf Hf O O Hf Hf O Hf O O Hf O O O O O O O O Hf O Hf O Hf O O O O O O Hf O O O Hf Hf Hf Tb Ca O Tb Tb O O Tb O O O Tb O Tb Ca O O O O", "tags": "0011100001111100010101111001100101010111011010111111001101100000000000111122222221121211112122221211111121212222222221211112222111221212111121111111111111111111111", "positions_angstrom": [[10.264, 2.8, 5.33], [2.263, 7.018, 6.874], [4.481, 5.142, 12.0], [8.769, 0.522, 11.196], [3.708, 7.73, 10.763], [3.798, 2.827, 8.119], [10.419, 5.594, 7.37], [8.931, 3.667, 5.839], [3.517, 6.931, 5.871], [5.22, 8.645, 14.634], [4.986, 1.204, 9.991], [4.275, 2.605, 9.662], [8.69, 1.968, 12.051], [5.67, 9.348, 10.818], [2.628, 7.058, 8.455], [5.298, 7.05, 7.695], [6.586, 6.3, 8.287], [8.738, 9.983, 12.425], [7.691, 7.498, 8.352], [8.809, 6.431, 10.512], [1.378, 5.684, 6.691], [9.682, 10.224, 13.753], [4.338, 8.907, 11.674], [9.096, 2.805, 9.877], [10.355, 0.418, 10.594], [4.754, 1.205, 6.178], [3.985, 2.627, 6.515], [7.574, 0.429, 10.121], [0.664, 2.943, 11.601], [5.816, 10.239, 8.148], [1.142, 0.468, 5.96], [4.023, 9.24, 15.578], [9.658, 3.0, 8.4], [2.544, 2.68, 13.702], [2.437, 2.69, 5.966], [2.388, 5.234, 14.082], [10.167, 6.987, 8.146], [8.312, 5.802, 11.938], [5.433, 3.674, 9.989], [9.727, 8.833, 14.566], [7.506, 3.908, 5.052], [1.336, 8.585, 10.451], [6.026, 0.01, 9.741], [3.308, 9.922, 7.27], [3.061, 2.753, 10.694], [5.055, 7.336, 6.108], [0.312, 9.58, 9.733], [9.023, 7.39, 9.232], [6.14, 6.049, 9.825], [3.396, 10.151, 11.996], [9.362, 8.896, 9.646], [5.672, 4.957, 10.914], [1.452, 8.335, 6.366], [1.031, 9.946, 8.367], [2.325, 7.323, 10.038], [7.788, 2.331, 19.615], [5.306, 8.948, 5.884], [1.678, 6.012, 10.649], [4.616, 8.2, 13.145], [5.923, 6.235, 5.242], [10.247, 4.506, 8.552], [1.723, 9.815, 6.945], [6.281, 4.722, 5.814], [6.855, 5.044, 7.303], [4.933, 3.802, 5.886], [8.547, 2.899, 7.222], [9.44, 5.187, 6.149], [0.447, 2.175, 7.815], [0.943, 2.064, 6.245], [4.836, 10.209, 6.843], [2.401, 3.784, 14.895], [9.62, 3.17, 11.388], [6.478, 4.347, 15.049], [0.889, 9.326, 18.344], [0.704, 6.326, 23.884], [0.699, 8.767, 23.946], [9.453, 2.38, 23.523], [2.45, 6.375, 21.925], [4.199, 6.324, 23.882], [2.451, 1.127, 21.941], [2.45, 7.621, 23.514], [0.672, 3.754, 18.773], [6.152, 0.187, 18.186], [9.45, 9.1, 22.132], [5.696, 8.021, 18.761], [5.953, 2.379, 23.523], [2.45, 0.153, 18.204], [6.087, 1.361, 19.852], [1.178, 8.135, 16.681], [2.244, 6.565, 19.762], [5.947, 6.379, 21.925], [8.737, 6.097, 15.685], [0.703, 4.962, 22.407], [2.451, 3.845, 22.126], [7.702, 8.768, 23.948], [0.701, 3.524, 23.942], [7.703, 10.378, 20.349], [9.45, 7.623, 23.516], [2.32, 2.787, 18.318], [6.17, 5.132, 17.993], [4.513, 2.547, 19.514], [3.736, 4.005, 15.813], [0.824, 0.302, 16.273], [9.37, 6.236, 19.823], [4.201, 10.214, 22.424], [0.827, 10.413, 20.239], [9.454, 6.375, 21.929], [7.701, 4.744, 16.626], [7.702, 10.215, 22.426], [5.952, 3.85, 22.128], [7.702, 1.082, 23.9], [2.451, 2.377, 23.524], [0.701, 10.214, 22.424], [9.455, 3.845, 22.124], [7.704, 4.962, 22.405], [0.704, 1.08, 23.9], [4.199, 8.766, 23.944], [9.44, 1.194, 19.798], [4.202, 1.08, 23.899], [2.047, 5.374, 18.133], [4.161, 5.576, 20.009], [0.665, 5.163, 20.328], [0.647, 2.457, 20.261], [5.952, 9.104, 22.136], [7.704, 3.524, 23.938], [5.952, 1.131, 21.941], [5.95, 7.622, 23.514], [2.761, 8.23, 18.987], [7.959, 7.86, 14.931], [9.553, 5.075, 18.108], [4.201, 4.961, 22.407], [2.45, 9.1, 22.133], [7.687, 5.144, 20.338], [9.452, 1.126, 21.943], [8.567, 3.098, 16.0], [7.699, 6.327, 23.878], [4.216, 0.054, 20.267], [2.549, 1.343, 19.803], [0.344, 7.567, 19.36], [9.448, 10.101, 18.427], [4.2, 3.523, 23.94], [10.277, 1.95, 16.096], [7.554, 9.191, 18.536], [6.121, 6.321, 19.696], [4.279, 9.486, 18.069], [0.418, 6.083, 16.445], [1.004, 3.568, 15.744], [1.766, 9.383, 15.102], [4.833, 5.448, 14.271], [9.372, 4.56, 12.189], [7.913, 8.391, 16.818], [2.021, 1.236, 12.078], [9.146, 1.005, 14.601], [7.928, 7.57, 19.686], [5.751, 7.172, 15.179], [4.018, 4.139, 18.088], [6.609, 9.427, 14.478], [2.285, 4.502, 11.912], [7.61, 2.635, 14.077], [0.746, 10.496, 13.374], [8.108, 6.854, 13.086], [10.037, 2.215, 18.02], [6.983, 4.816, 11.866]]}, "structure_after_r2SCAN": {"cell_angstrom": [10.5, 10.5, 29.0], "elements": "O Si O Si O O Si Si O Si O Si O O O O Si O O O O Si Si O O O Si O O O O O Si O O O O Si O O O O Si O O Si Si Si O O O Si O O Si O O O O O O Si Si O O O O O Si Si Si Si O Hf O O Hf O O O Hf Hf O O O Hf O Hf O Hf O O Hf O O O O Hf O O O O O Hf Hf O O Hf Hf O O Hf Hf O Hf O O Hf O O O O O O O O Hf O Hf O Hf O O O O O O Hf O O O Hf Hf Hf Tb Ca O Tb Tb O O Tb O O O Tb O Tb Ca O O O O", "tags": "0011100001111100010101111001100101010111011010111111001101100000000000111122222221121211112122221211111121212222222221211112222111221212111121111111111111111111111", "positions_angstrom": [[10.264, 2.8, 5.33], [2.263, 7.018, 6.874], [4.556, 4.882, 11.897], [8.789, 0.38, 11.18], [3.73, 7.547, 10.865], [3.798, 2.827, 8.119], [10.419, 5.594, 7.37], [8.931, 3.667, 5.839], [3.517, 6.931, 5.871], [5.863, 8.176, 14.484], [4.799, 1.015, 10.048], [4.294, 2.517, 9.634], [8.734, 1.769, 12.104], [5.69, 9.163, 10.698], [2.628, 7.058, 8.455], [5.298, 7.05, 7.695], [6.586, 6.3, 8.287], [8.915, 9.733, 12.308], [7.691, 7.498, 8.352], [8.795, 6.184, 10.333], [1.378, 5.684, 6.691], [10.136, 9.761, 13.429], [4.593, 8.58, 11.755], [9.214, 2.717, 9.906], [10.279, 0.393, 10.44], [4.754, 1.205, 6.178], [3.985, 2.627, 6.515], [7.497, 0.372, 10.191], [0.785, 2.619, 11.804], [5.816, 10.239, 8.148], [1.142, 0.468, 5.96], [4.644, 8.755, 15.367], [9.658, 3.0, 8.4], [2.998, 2.556, 13.529], [2.437, 2.69, 5.966], [2.464, 5.045, 14.107], [10.167, 6.987, 8.146], [8.458, 5.554, 11.79], [5.59, 3.423, 9.932], [10.306, 8.314, 14.116], [7.506, 3.908, 5.052], [1.47, 8.631, 10.428], [5.986, -0.077, 9.754], [3.308, 9.922, 7.27], [3.08, 2.742, 10.624], [5.055, 7.336, 6.108], [0.339, 9.537, 9.736], [9.023, 7.314, 9.227], [6.113, 5.907, 9.776], [3.743, 9.74, 12.475], [9.428, 8.753, 9.76], [5.747, 4.75, 10.828], [1.452, 8.335, 6.366], [1.031, 9.946, 8.367], [2.345, 7.277, 10.062], [8.66, 1.785, 19.321], [5.306, 8.948, 5.884], [1.65, 5.993, 10.668], [5.285, 7.735, 12.975], [5.923, 6.235, 5.242], [10.247, 4.506, 8.552], [1.723, 9.815, 6.945], [6.281, 4.722, 5.814], [6.855, 5.044, 7.303], [4.933, 3.802, 5.886], [8.547, 2.899, 7.222], [9.44, 5.187, 6.149], [0.447, 2.175, 7.815], [0.943, 2.064, 6.245], [4.836, 10.209, 6.843], [2.902, 3.601, 14.776], [9.758, 2.902, 11.459], [7.127, 3.653, 14.886], [1.724, 8.722, 18.132], [1.568, 5.754, 23.547], [1.562, 8.196, 23.609], [10.317, 1.808, 23.186], [3.313, 5.803, 21.588], [5.063, 5.753, 23.546], [3.314, 0.556, 21.604], [3.313, 7.049, 23.178], [1.544, 3.232, 18.316], [7.022, -0.323, 17.82], [10.314, 8.528, 21.795], [6.561, 7.519, 18.427], [6.816, 1.808, 23.186], [3.184, -0.36, 17.876], [6.948, 0.829, 19.515], [1.822, 7.859, 16.307], [3.081, 6.002, 19.446], [6.811, 5.807, 21.588], [9.407, 5.562, 15.238], [1.566, 4.39, 22.07], [3.314, 3.274, 21.789], [8.565, 8.196, 23.61], [1.565, 2.952, 23.605], [8.562, 9.826, 20.016], [10.314, 7.052, 23.179], [3.229, 2.286, 17.987], [7.028, 4.671, 17.689], [5.417, 2.034, 19.142], [4.359, 3.822, 15.458], [1.965, 0.234, 15.443], [10.196, 5.646, 19.496], [5.064, 9.642, 22.086], [1.661, 9.865, 19.96], [10.317, 5.804, 21.592], [8.497, 4.213, 16.327], [8.566, 9.644, 22.089], [6.816, 3.278, 21.791], [8.566, 0.51, 23.563], [3.315, 1.806, 23.187], [1.564, 9.642, 22.087], [10.318, 3.274, 21.787], [8.568, 4.39, 22.068], [1.568, 0.509, 23.563], [5.062, 8.194, 23.607], [10.324, 0.658, 19.473], [5.066, 0.508, 23.562], [2.894, 4.887, 17.786], [5.011, 5.055, 19.656], [1.507, 4.577, 19.959], [1.521, 1.931, 19.861], [6.816, 8.532, 21.799], [8.568, 2.953, 23.601], [6.815, 0.56, 21.604], [6.814, 7.05, 23.178], [3.589, 7.673, 18.659], [8.612, 7.388, 14.777], [10.334, 4.568, 17.726], [5.064, 4.39, 22.07], [3.313, 8.528, 21.796], [8.526, 4.586, 20.002], [10.315, 0.555, 21.606], [9.194, 2.468, 15.881], [8.563, 5.755, 23.541], [5.065, -0.477, 19.899], [3.384, 0.829, 19.46], [1.184, 6.981, 19.063], [10.32, 9.565, 18.1], [5.064, 2.951, 23.603], [11.007, 1.486, 15.768], [8.39, 8.665, 18.276], [6.983, 5.827, 19.396], [5.077, 8.988, 17.738], [1.11, 5.766, 16.081], [1.652, 3.218, 15.789], [2.456, 8.947, 14.555], [5.711, 4.946, 13.995], [9.562, 4.392, 12.042], [8.922, 7.777, 16.636], [2.496, 1.06, 12.042], [9.745, 0.378, 14.533], [8.778, 7.03, 19.43], [6.418, 6.723, 15.048], [4.889, 3.688, 17.756], [7.208, 9.057, 14.467], [2.283, 4.412, 11.93], [7.78, 1.414, 14.556], [1.087, 10.111, 12.843], [8.295, 6.643, 12.89], [10.928, 1.6, 17.687], [7.051, 4.666, 11.813]]}, "notes_on_the_results": {"known_limit": "Where our DFT code holds a lanthanide's 4f shell in the core, it uses pslibrary's PAW files with an added f projector. That projector was set by agreement with VASP, so a repeat in VASP isn't wholly independent. "}, "run_times": ["melt and quench of 2 cells with the learned potential PET-MAD, 64 runs (163 atoms): 2,043 to 5,479 s each on 4 vCPUs (AMD EPYC, Intel Xeon).", "r²SCAN relaxation in our DFT code, 127 runs (163 atoms): 131 to 1,026 s each on 16 vCPUs (AMD EPYC, Intel Xeon).", "HSE06 single point in our DFT code, 4 runs (163 atoms): 568 to 912 s each on 16 vCPUs (AMD EPYC, Intel Xeon)."]}